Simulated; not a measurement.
{"formula": "KCaMnBr6", "space_group": "P-31c", "property": "Bader charges", "method": {"name": "r²SCAN+U+rVV10 (U = 1.7 eV on Mn), with Bader's analysis of the density", "program": "our DFT code", "known_error": "In our tests on over 100 crystals, our DFT code's and VASP's mean charges of an element differed by 0.01 e in the median, and by about 0.3 e at most, in perchlorates, where our DFT code's match a calculation with all the electrons."}, "notes": ["A Bader charge is not an oxidation state: in a salt it's usually smaller, and in an alloy it also counts how the atoms share the space.", "Our own script averages the atoms' charges, and gives any maximum of the density on a bond between two like atoms of a non-metal or metalloid to those atoms.", "Electrons between the atoms, as in an electride, count as an atom's unless the density has a maximum there.", "The remaining notes are on the crystal's structure and ground state.", "r²SCAN+U+rVV10 can choose the wrong magnetic order, or give one to a crystal that really has none."], "caution": "The crystal's structure or ground state is in some doubt; see the notes after the results.", "values": {"mean_charges_e": {"K": 0.85, "Ca": 1.56, "Mn": 1.44, "Br": -0.64}, "mean_basin_volumes_Å3": {"K": 21.9, "Ca": 13.7, "Mn": 11.0, "Br": 40.7}}, "structure": {"cell": {"a": 7.124, "c": 13.462}, "sites": [["K", "2b", 0, 0, 0], ["Ca", "2c", "1/3", "2/3", 0.25], ["Mn", "2d", "2/3", "1/3", 0.25], ["Br", "12i", 0.0294, 0.3861, 0.6354]], "relaxed_in": "r²SCAN+U+rVV10 (U = 1.7 eV on Mn)", "starting_structure": "a calculated one from the Alexandria database"}, "ground_state": {"method": "r²SCAN+U+rVV10", "program": "our DFT code", "energy_above_hull_meV_per_atom": 90, "magnetic_order": "ferromagnetic", "kind_of_order_is_decided_in_this_method": false}, "notes_on_the_results": {"notes": ["The remaining notes are on the crystal's structure and ground state.", "The magnetic order is undecided, since the lowest states are too close to rank with confidence.", "The Mn ions lie on a symmetry axis and, by a rough count from the net moment, may have their d level partly filled. Uniform strains that split it led to no clearly lower state, but no run started from a Jahn–Teller distortion that alternates from ion to ion. So r²SCAN+U+rVV10 could have missed a gap that needs such a distortion, or an order of the orbitals or charges.", "The crystal comes out as a metal with its U, which suits insulators: a U favours moments, and an order of charges or orbitals that would open a gap can be missed."]}, "run_times": {"this_property": ["Our DFT code, r²SCAN+U+rVV10 single point with Bader charges (18 atoms, 196 k-points, spin-polarised): 2.4 min on 16 vCPUs (Intel Xeon)."]}}